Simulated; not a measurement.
{"formula": "Y3Rh2Ga", "space_group": "P4/mmm", "property": "relaxed structure and formation energy", "method": {"name": "r²SCAN", "program": "dft", "known_error": "On alloys and other crystals with few anions or none in our tests, it missed measured formation enthalpies by 0.05 eV per atom and volumes by 1.5% on average. Its competing phases and elements may have used any of our builds. Put on one zero, their energies agreed within 0.13 meV per atom in nine of ten, but about one magnetic run in fifty ended in another state."}, "notes": ["The hull is built from a list of measured and predicted phases of these elements, in the same method. Most of those were relaxed by a learned potential and then loosely by DFT, which in a few left the potential's cell as it was.", "In our tests the cohesive energies of 22 transition metals missed by 0.4 eV per atom on average, and a compound carries its elements' errors in proportion.", "The states at the Fermi level are averaged over about 0.1 eV.", "A label such as Y1 counts that element's sites, in the structure's order.", "The formation energy is relative to hcp Y (ferromagnetic in r²SCAN, unlike the real metal; the moments lower that metal by about 40 meV per Y atom), fcc Rh and α-Ga.", "Our list of phases has no other structure of this formula, so none was compared."], "caution": "Some of these results are doubtful; see the notes after them.", "structure": {"cell": {"a": 3.48, "c": 10.36}, "sites": [["Y", "1a", 0, 0, 0], ["Y", "2g", 0, 0, 0.3219], ["Rh", "2h", 0.5, 0.5, 0.1639], ["Ga", "1d", 0.5, 0.5, 0.5]], "relaxed_in": "r²SCAN", "before_relaxation": {"source": "a guess, made by putting other elements into a known structure and scaling its cell", "space_group": "P4/mmm", "cell": {"a": 3.266, "c": 11.85}, "sites": [["Y", "1a", 0, 0, 0], ["Y", "2g", 0, 0, 0.2923], ["Rh", "2h", 0.5, 0.5, 0.1499], ["Ga", "1d", 0.5, 0.5, 0.5]]}}, "values": {"formation_energy_eV_per_atom": -0.798, "energy_above_hull_meV_per_atom": 40, "cohesive_energy_eV_per_atom": 5.14, "band_gap_eV": 0.0, "states_at_fermi_level_per_eV_per_atom": 0.47, "unenhanced_sommerfeld_coefficient_mJ_per_K2_per_mol_of_atoms": 1.11, "density_g_per_cm3": 7.18, "volume_Å3_per_atom": 20.91, "magnetic_order": "none", "dimensions_of_bonding": 3, "is_polar": false, "nearest_neighbours_Å": {"Y–Rh": 2.96, "Y–Ga": 3.08}, "neighbours": {"Y1": "8 Rh at 2.99 Å and 6 Y (2 at 3.34 and 4 at 3.48 Å)", "Y2": "4 Rh at 2.96 Å, 4 Ga at 3.08 Å and 6 Y (1 at 3.34, 4 at 3.48 and 1 at 3.69 Å)", "Rh": "8 Y (4 at 2.96 and 4 at 2.99 Å), 5 Rh (1 at 3.40 and 4 at 3.48 Å) and 1 Ga at 3.48 Å", "Ga": "8 Y at 3.08 Å, 4 Ga at 3.48 Å and 2 Rh at 3.48 Å"}, "lowest_mixture_of_other_formulas": [{"formula": "YRh", "space_group": "Pm-3m", "share_of_atoms": 0.667, "formation_energy_eV_per_atom": -0.874, "structure_is_from": "the Materials Project"}, {"formula": "YGa", "space_group": "Cmcm", "share_of_atoms": 0.333, "formation_energy_eV_per_atom": -0.764, "structure_is_from": "the Materials Project"}], "energy_above_that_mixture_meV_per_atom": 40}, "notes_on_the_results": {"notes": ["DFT reaches this structure both by itself and after a learned potential has taken the relaxation's first steps. No distortion of lower symmetry was looked for, except any that an order of spins or orbitals brings, so the crystal may be unstable against one.", "The crystal's relaxation moved far from the starting structure.", "No lower state came from starting with parallel or opposed spins."]}, "run_times": {"relaxation_and_ground_state": ["The learned potential PET-MAD, first guess at the structure, which DFT may not use (6 atoms): 14 s on 4 vCPUs (AMD EPYC).", "r²SCAN single point, 12 runs: from 7 s (6 atoms, 256 k-points, light settings) to 19 s (12 atoms, 128 k-points, spin-polarised, light settings) on 4 vCPUs (AMD EPYC), summing to 2.6 min.", "r²SCAN relaxation, 3 runs (6 atoms): from 6 s (128 k-points, 2 steps) to 17 s (128 k-points, 9 steps) on 4 vCPUs (AMD EPYC), summing to 40 s.", "r²SCAN single point with band energies (6 atoms, 384 k-points, bands at 168 k-points): 13 s on 4 vCPUs (AMD EPYC).", "Together these used 15 vCPU-minutes."]}}